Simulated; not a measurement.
{"subject": "A step of wet etching: the Si–O bond of Si(OH)₃–OSi(OH)₃, attacked in water by water, with no further water molecules", "context": "The cluster is a free molecule that stands for one site of SiO₂, with no lattice to hold it. The etchant is met in rinses and every aqueous bath. Clusters and etchants are crossed systematically, so this needn't be a workable etch, and one step's rate isn't a film's etch rate.", "cluster_smiles": "O[Si](O)(O)[O:2][Si:1](O)(O)O", "etchant_smiles": "[OH2:3]", "numbered_atoms": "1 is the centre, 2 leaves it, and 3 or an atom like it attacks. Protons on N, O, S and halogens are free to move, so the names are of the starting forms.", "total_charge": 0, "method": {"search": "A learned potential (OrbMol-v2), with a correction for the solvent that we fitted to DFT, searched at random for the complexes, intermediates and saddles, with protons passing directly or by way of the other molecules. It kept only paths on which the named etchant breaks the named bond, though a water may bind the centre too, and which leave the cluster's other bonds whole. So an attack by another of the molecules, on another bond or on a capping group may be faster. Most of that search ran on a quicker network that we taught to copy the potential, which then refined the lowest. All structures are closed shells, so no path by way of radicals, or of the solid's own electrons and holes, was searched.", "structures_and_vibrations": "B3LYP-D4 in PySCF, in a C-PCM continuum of water with SMD's radii (but at least 2 Å for metals), then converged the lowest candidates, followed each saddle downhill to both its ends by relaxations in short steps, and gave the vibrations, by differences of its forces. Its basis is def2-SVP on H to F, and def2-TZVP on heavier atoms without the main groups' f functions, with diffuse functions on N, chalcogens and halogens. Every structure, vibration and energy here is from DFT or beyond. ", "energies": "Final energies are single points by PySCF, in the def2-TZVPD basis with density fitting, in SMD's continuum of water at 25 °C, with SMD18's radii for Br and I and at least 2 Å for each metal. Elements past Kr have def2's scalar-relativistic core potentials, and there is no other relativity, no spin–orbit coupling and no counterpoise correction. The second continuum is C-PCM, with 1.2 times the van der Waals radii (1.32 Å for H, and at least 2.4 Å for metals) and no surface tensions. The values in a vacuum are on the same structures. There most ions with two or more negative charges don't bind their last electrons, which only the basis holds in. CCSD(T) is a composite estimate of its basis limit in a vacuum, with ωB97M-V's solvation energy added: Hartree–Fock in quadruple zeta, MP2's correlation extrapolated from triple and quadruple zeta (both by PySCF), and Psi4's DLPNO-CCSD(T) less its local MP2 in triple zeta, with its normal cut-offs, but for a tight one on pairs and looser ones on triples. The bases are jun-cc-pV(n+d)Z for H, B to F and Al to Cl, cc-pwCVnZ for the d block, and aug-cc-pwCVnZ less its highest diffuse shell for the heavier p block, with core potentials from Cu on. The d block's outer cores and the heavier p block's d shells are correlated, and other cores are frozen. On 14 small reactions of ours, the local approximation was 0.014 eV (0.6% of their mean size) from canonical CCSD(T) on average, and at most 0.04 eV (3%), and bound every complex a little too weakly.", "charges_and_bond_orders": "Charges, Wiberg's bond orders (both in intrinsic atomic orbitals) and frontier levels are ωB97M-V's in SMD. Atoms are numbered by their lines in that point's own structure, and angles are in degrees.", "free_energies": "A free energy adds to each method's energy the zero-point and thermal terms of a rigid rotor and harmonic oscillator, with Grimme's free-rotor entropy for soft modes, at 1 mol/L. Each state is the lowest arrangement that was found for it, with no symmetry number or entropy of conformers, so values are for one bond. Changes of conformer and of hydrogen bonds, the moves of protons away from an intermediate's centre or within the reactants' and products' complexes, and a metal's uptake of water are all taken to be fast.", "barriers_and_rates": "The barrier is the largest rise in free energy along the path, from the separate reactants, their complex, or any intermediate that is reached before that rise's top. B3LYP-D4, with estimated thermal terms, judges which minima off the path are so reached. But where such a minimum seemed deep enough to raise the barrier, and its way in lay within about 30 kJ/mol of that top, ωB97M-V at 25 °C settles it for all methods. Every method's barrier is along the path that is lowest by ωB97M-V, which needn't be its own lowest. Rates are Eyring's, with no tunnelling or recrossing. The continuum is that of pure water at 25 °C at every temperature, which is a rough stand-in for a hot or concentrated bath, and its own entropy is counted in the energy. Bringing molecules together costs a gas's entropy here, so a barrier from the separate reactants probably grows too fast with temperature, by roughly 15 kJ/mol in 100 K, and these rates give no reliable activation energy."}, "known_errors": "These calculations missed their check against measurements, in every method. On 31 measured rates of molecules in water, ωB97M-V's barriers are 13 kJ/mol (17%) off on average, which is over a hundredfold in rate. It orders 49 of 53 clearly different pairs of molecules' rates rightly, but its differences are about as far off as the measured ones are large. Against 19 etch rates of Si, Ge and their compounds, each taken as one site's barrier, it's 27 kJ/mol (30%) off, and orders only 16 of 21 clear pairs rightly, so it doesn't predict selectivities. Its 22 activation energies are 30 kJ/mol (51%) too low on average. No molecule tested an oxidation, fluoride's attack on Si, or any bond of Si or Ge but Si–O, and nothing tested HfO₂, ZrO₂, a low-k film or any III–V compound but AlN. For Si–O bonds, ωB97M-V's barriers are 13 kJ/mol (19%) too high on average for four methylsiloxanes with H₃O⁺ and OH⁻, but 30 (30%) too low against six etch rates of silica. In our own tests, three new searches in place of the one, with an earlier and less thorough way of following them up, moved 102 barriers by 4 kJ/mol (6%) on average, 13 of them by over 10, and by at most 26. Converging and vibrating the structures again in a triple-zeta basis on every atom moved 21 smaller cases' barriers by 1.2 kJ/mol (1.4%) on average, and by at most 4. The forces leave out the grid's response. Adding it, on a finer grid, moved 34 structures' free energies by 0.3 kJ/mol on average (0.4% of a typical barrier), and by at most 3.", "separate_reactants": {"about": "The zero of every level is the cluster alone at 1 mol/L, and the etchant together with its waters at 55.3 mol/L, each in the continuum.", "cluster": {"centre": "Si6", "centre's_charge": 1.98, "centre's_neighbours": [{"atoms": "Si6–O5", "group": "O(Si), which leaves", "length_ang": 1.624, "bond_order": 0.7, "charge": -1.03, "hydrogen_bonds_accepted": 0}, {"atoms": "Si6–O7", "group": "OH", "length_ang": 1.631, "bond_order": 0.75, "charge": -0.92, "hydrogen_bonds_accepted": 0, "angle_from_the_leaving_atom": 113}, {"atoms": "Si6–O8", "group": "OH", "length_ang": 1.633, "bond_order": 0.75, "charge": -0.92, "hydrogen_bonds_accepted": 0, "angle_from_the_leaving_atom": 106}, {"atoms": "Si6–O9", "group": "OH", "length_ang": 1.634, "bond_order": 0.76, "charge": -0.92, "hydrogen_bonds_accepted": 0, "angle_from_the_leaving_atom": 110}], "highest_filled_eV": -11.518, "lowest_empty_eV": 0.468}, "etchant_with_its_waters": {"molecules": "H₂O", "highest_filled_eV": -11.678}}, "mechanism": "associative: the centre takes a new group, and the bond breaks afterwards", "lowest_path_found": [{"point": "the reactants' complex", "molecules": "Si₂H₆O₇ + H₂O", "free_energy_at_25_C_kJ_per_mol": {"ωB97M-V": 2.9, "PBE0-D3(BJ)": -0.7, "r²SCAN-D4": -1.0, "LC-ωPBE-D3(BJ)": 5.1, "CCSD(T)": 4.3, "ωB97M-V in C-PCM": 2.3}, "energy_without_thermal_terms_by_ωB97M-V_kJ_per_mol": -32.0, "centre": "Si6", "centre's_charge": 1.97, "centre's_neighbours": [{"atoms": "Si6–O5", "group": "O(Si), which leaves", "length_ang": 1.626, "bond_order": 0.7, "charge": -1.03, "hydrogen_bonds_accepted": 0}, {"atoms": "Si6–O7", "group": "OH", "length_ang": 1.628, "bond_order": 0.77, "charge": -0.94, "hydrogen_bonds_accepted": 0, "angle_from_the_leaving_atom": 111}, {"atoms": "Si6–O8", "group": "OH", "length_ang": 1.635, "bond_order": 0.75, "charge": -0.92, "hydrogen_bonds_accepted": 0, "angle_from_the_leaving_atom": 104}, {"atoms": "Si6–O9", "group": "OH", "length_ang": 1.635, "bond_order": 0.75, "charge": -0.92, "hydrogen_bonds_accepted": 0, "angle_from_the_leaving_atom": 113}]}, {"point": "saddle 1", "what": "Between the two ends of its descents, Si6–O10 forms.", "unstable_mode_per_cm": "75i", "that_mode_mostly_changes": ["Si6–O10"], "free_energy_at_25_C_kJ_per_mol": {"ωB97M-V": 95.9, "PBE0-D3(BJ)": 96.7, "r²SCAN-D4": 93.3, "LC-ωPBE-D3(BJ)": 97.8, "CCSD(T)": 100.5, "ωB97M-V in C-PCM": 96.9}, "energy_without_thermal_terms_by_ωB97M-V_kJ_per_mol": 51.9, "centre": "Si6", "centre's_charge": 1.9, "centre's_neighbours": [{"atoms": "Si6–O5", "group": "O(Si), which leaves", "length_ang": 1.715, "bond_order": 0.6, "charge": -1.03, "hydrogen_bonds_accepted": 0}, {"atoms": "Si6–O7", "group": "OH", "length_ang": 1.665, "bond_order": 0.7, "charge": -0.93, "hydrogen_bonds_accepted": 0, "angle_from_the_leaving_atom": 99}, {"atoms": "Si6–O8", "group": "OH", "length_ang": 1.701, "bond_order": 0.65, "charge": -0.94, "hydrogen_bonds_accepted": 0, "angle_from_the_leaving_atom": 159}, {"atoms": "Si6–O9", "group": "OH", "length_ang": 1.69, "bond_order": 0.69, "charge": -0.93, "hydrogen_bonds_accepted": 0, "angle_from_the_leaving_atom": 91}, {"atoms": "Si6–O10", "group": "OH₂", "length_ang": 1.901, "bond_order": 0.4, "charge": -0.68, "hydrogen_bonds_accepted": 0, "angle_from_the_leaving_atom": 84}]}, {"point": "intermediate 1", "what": "an adduct", "molecules": "Si₂H₈O₈", "free_energy_at_25_C_kJ_per_mol": {"ωB97M-V": 91.1, "PBE0-D3(BJ)": 92.1, "r²SCAN-D4": 88.0, "LC-ωPBE-D3(BJ)": 93.3, "CCSD(T)": 96.2, "ωB97M-V in C-PCM": 93.2}, "energy_without_thermal_terms_by_ωB97M-V_kJ_per_mol": 45.3, "centre": "Si6", "centre's_charge": 1.9, "centre's_neighbours": [{"atoms": "Si6–O5", "group": "O(Si), which leaves", "length_ang": 1.737, "bond_order": 0.56, "charge": -1.04, "hydrogen_bonds_accepted": 0}, {"atoms": "Si6–O7", "group": "OH", "length_ang": 1.67, "bond_order": 0.71, "charge": -0.92, "hydrogen_bonds_accepted": 0, "angle_from_the_leaving_atom": 91}, {"atoms": "Si6–O8", "group": "OH", "length_ang": 1.721, "bond_order": 0.62, "charge": -0.96, "hydrogen_bonds_accepted": 0, "angle_from_the_leaving_atom": 171}, {"atoms": "Si6–O9", "group": "OH", "length_ang": 1.672, "bond_order": 0.72, "charge": -0.92, "hydrogen_bonds_accepted": 0, "angle_from_the_leaving_atom": 92}, {"atoms": "Si6–O10", "group": "OH₂", "length_ang": 1.849, "bond_order": 0.43, "charge": -0.68, "hydrogen_bonds_accepted": 0, "angle_from_the_leaving_atom": 85}]}, {"point": "saddle 2", "what": "Between the two ends of its descents, Si6–O5 breaks and H18 moves from O10 to O4.", "unstable_mode_per_cm": "186i", "that_mode_mostly_changes": ["O5–Si6"], "free_energy_at_25_C_kJ_per_mol": {"ωB97M-V": 135.2, "PBE0-D3(BJ)": 133.5, "r²SCAN-D4": 128.6, "LC-ωPBE-D3(BJ)": 138.6, "CCSD(T)": 143.8, "ωB97M-V in C-PCM": 138.5}, "energy_without_thermal_terms_by_ωB97M-V_kJ_per_mol": 97.3, "centre": "Si6", "centre's_charge": 1.92, "centre's_neighbours": [{"atoms": "Si6–O5", "group": "O(Si), which leaves", "length_ang": 2.299, "bond_order": 0.22, "charge": -1.09, "hydrogen_bonds_accepted": 0}, {"atoms": "Si6–O7", "group": "OH", "length_ang": 1.648, "bond_order": 0.74, "charge": -0.92, "hydrogen_bonds_accepted": 0, "angle_from_the_leaving_atom": 80}, {"atoms": "Si6–O8", "group": "OH", "length_ang": 1.668, "bond_order": 0.69, "charge": -0.94, "hydrogen_bonds_accepted": 0, "angle_from_the_leaving_atom": 178}, {"atoms": "Si6–O9", "group": "OH", "length_ang": 1.647, "bond_order": 0.74, "charge": -0.92, "hydrogen_bonds_accepted": 0, "angle_from_the_leaving_atom": 80}, {"atoms": "Si6–O10", "group": "OH", "length_ang": 1.684, "bond_order": 0.63, "charge": -0.83, "hydrogen_bonds_accepted": 1, "angle_from_the_leaving_atom": 82}], "other_changing_bonds": [{"atoms": "O4–H18", "length_ang": 1.067, "bond_order": 0.56}, {"atoms": "O10–H18", "length_ang": 1.4, "bond_order": 0.24}]}, {"point": "the products' complex", "molecules": "2 SiH₄O₄", "free_energy_at_25_C_kJ_per_mol": {"ωB97M-V": 25.1, "PBE0-D3(BJ)": 21.2, "r²SCAN-D4": 19.8, "LC-ωPBE-D3(BJ)": 28.1, "CCSD(T)": 28.7, "ωB97M-V in C-PCM": 22.5}, "energy_without_thermal_terms_by_ωB97M-V_kJ_per_mol": -14.3, "centre": "Si6", "centre's_charge": 1.96, "centre's_neighbours": [{"atoms": "Si6–O5", "group": "OH(Si), which leaves", "length_ang": 3.583, "bond_order": 0, "charge": -0.89, "hydrogen_bonds_accepted": 1}, {"atoms": "Si6–O7", "group": "OH", "length_ang": 1.643, "bond_order": 0.72, "charge": -0.89, "hydrogen_bonds_accepted": 1}, {"atoms": "Si6–O8", "group": "OH", "length_ang": 1.624, "bond_order": 0.77, "charge": -0.93, "hydrogen_bonds_accepted": 0}, {"atoms": "Si6–O9", "group": "OH", "length_ang": 1.626, "bond_order": 0.78, "charge": -0.91, "hydrogen_bonds_accepted": 0}, {"atoms": "Si6–O10", "group": "OH", "length_ang": 1.645, "bond_order": 0.71, "charge": -0.89, "hydrogen_bonds_accepted": 1}]}], "barrier": {"at_25_C_kJ_per_mol": {"ωB97M-V": 135.2, "PBE0-D3(BJ)": 134.2, "r²SCAN-D4": 129.6, "LC-ωPBE-D3(BJ)": 138.6, "CCSD(T)": 143.8, "ωB97M-V in C-PCM": 138.5}, "range_over_the_methods_kJ_per_mol": 14.2, "that_range_as_percent_of_ωB97M-V's_barrier": 11, "by_ωB97M-V_it_runs": "from the separate reactants to saddle 2", "its_parts_by_ωB97M-V_kJ_per_mol": {"energy_in_a_vacuum": 105.5, "the_continuum": -8.2, "zero_point_energy": 9.2, "thermal_enthalpy": -5.6, "minus_T_times_entropy": 34.2}, "the_same_rise_by_the_structures'_B3LYP-D4_kJ_per_mol": 138.3}, "rates": [{"celsius": 25, "barrier_by_ωB97M-V_kJ_per_mol": 135.2, "log10_of_the_rate_per_second_in_pure_water": {"ωB97M-V": -10.9, "PBE0-D3(BJ)": -10.7, "r²SCAN-D4": -9.9, "LC-ωPBE-D3(BJ)": -11.5, "CCSD(T)": -12.4, "ωB97M-V in C-PCM": -11.5}}, {"celsius": 80, "barrier_by_ωB97M-V_kJ_per_mol": 141.4, "log10_of_the_rate_per_second_in_pure_water": {"ωB97M-V": -8.0, "PBE0-D3(BJ)": -7.8, "r²SCAN-D4": -7.1, "LC-ωPBE-D3(BJ)": -8.5, "CCSD(T)": -9.3, "ωB97M-V in C-PCM": -8.5}}, {"celsius": 160, "barrier_by_ωB97M-V_kJ_per_mol": 150.3, "log10_of_the_rate_per_second_in_pure_water": {"ωB97M-V": -5.2, "PBE0-D3(BJ)": -5.0, "r²SCAN-D4": -4.4, "LC-ωPBE-D3(BJ)": -5.6, "CCSD(T)": -6.2, "ωB97M-V in C-PCM": -5.6}}], "net_reaction": {"about": "That bond's reaction with the neutral reagent, between separate molecules in the continuum with no explicit water, each at 1 mol/L but for water, which is pure. Against eight measured equilibria, ωB97M-V's net reactions are 28 kJ/mol (109%) too favourable for the four in which HF replaces a borate's OH, and 6 (47%) off on average for the rest.", "smiles": "O + O[Si](O)(O)O[Si](O)(O)O >> O[Si](O)(O)O + O[Si](O)(O)O", "free_energy_at_25_C_kJ_per_mol": {"ωB97M-V": 0.0, "PBE0-D3(BJ)": 0.2, "r²SCAN-D4": -0.7, "LC-ωPBE-D3(BJ)": 1.8, "CCSD(T)": 1.7, "ωB97M-V in C-PCM": 1.0}, "energy_without_thermal_terms_by_ωB97M-V_kJ_per_mol": 18.4}, "other_saddles_or_held_points": {"about": "These are the structures' own B3LYP-D4 energies, with no thermal terms, above the reactants' complex. None is on the paths above.", "list": [{"between": ["the reactants' complex", "the products' complex"], "is_a_saddle": true, "energy_kJ_per_mol": 149.6, "changing_bonds_ang": ["O–Si 2.24", "O–H 1.51", "O–H 1.04"]}, {"between": ["the products' complex", "an adduct"], "is_a_saddle": true, "energy_kJ_per_mol": 155.6, "changing_bonds_ang": ["O–H 1.34", "O–Si 2.39", "O–H 1.10"]}, {"between": ["the reactants' complex", "an adduct"], "is_a_saddle": true, "energy_kJ_per_mol": 155.9, "changing_bonds_ang": ["Si–O 2.92"]}]}, "starts_in_the_search": 10396, "series": ["Si–OSi(OH)₃, with OH or F on the centre, in which what changes is the number of F groups on the centre", "Si(OH)–OSi(OH)₃, with OH or OSi(OH)₃ on the centre, in which what changes is the number of OSi(OH)₃ groups on the centre", "Si(OH)₃ bound to another Si through O, in which what changes is the group that leaves", "Si(OH)₃ bound to a glass's dopant through O, in which what changes is the group that leaves", "Si–OSi(OH)₃, with OH or CH₃ on the centre, in which what changes is the number of CH₃ groups on the centre", "M(OH)₃–OM(OH)₃, in which what changes is the element M", "M(OH)₃–OSi(OH)₃, in which what changes is the element M", "Si(OH)₃–OSi(OH)₃ with each etchant"], "structures_ang": {"the separate cluster": ["O -1.557 0.473 2.389", "Si -0.546 -0.387 1.442", "O -1.241 -1.705 0.764", "O 0.661 -0.760 2.476", "O -0.027 0.503 0.187", "Si 0.542 0.548 -1.333", "O -0.601 0.223 -2.450", "O 1.672 -0.627 -1.416", "O 1.112 2.045 -1.658", "H -2.380 0.815 2.008", "H -1.608 -2.391 1.341", "H 1.400 -1.299 2.157", "H -1.300 0.872 -2.620", "H 2.145 -0.771 -2.250", "H 1.728 2.463 -1.038"], "the reactants' complex": ["O 0.030 2.108 -0.552", "Si 1.274 1.061 -0.476", "O 2.363 1.480 -1.619", "O 2.050 1.057 0.964", "O 0.758 -0.467 -0.685", "Si -0.053 -1.748 -0.100", "O -1.103 -1.293 1.058", "O -0.751 -2.417 -1.419", "O 0.940 -2.879 0.540", "O -2.205 1.190 0.736", "H -0.810 1.859 -0.095", "H 2.054 1.678 -2.515", "H 2.419 1.887 1.301", "H -1.573 -0.429 0.966", "H -1.272 -3.227 -1.308", "H 1.318 -2.725 1.419", "H -3.026 1.221 0.217", "H -2.413 1.644 1.569"], "saddle 1": ["O 1.114 -1.381 -2.415", "Si 1.022 -1.149 -0.798", "O 2.243 -0.210 -0.204", "O 1.187 -2.621 -0.111", "O -0.301 -0.350 -0.385", "Si -1.147 0.796 0.570", "O -1.679 -0.215 1.782", "O -1.531 2.288 1.291", "O -2.273 1.057 -0.663", "O 0.591 1.317 1.137", "H 0.857 -0.656 -3.004", "H 3.164 -0.509 -0.177", "H 0.721 -3.380 -0.492", "H -1.508 -1.155 1.628", "H -2.386 2.635 1.005", "H -2.230 0.394 -1.367", "H 1.415 0.917 0.747", "H 0.742 2.221 1.457"], "intermediate 1": ["O -0.151 -2.790 0.653", "Si 0.431 -1.720 -0.437", "O -0.701 -1.339 -1.591", "O 1.697 -2.536 -1.068", "O 0.825 -0.281 0.143", "Si 0.106 1.201 0.696", "O -0.623 0.412 1.975", "O -0.737 2.666 1.020", "O 1.592 1.966 0.724", "O -0.826 1.163 -0.900", "H -0.832 -2.484 1.271", "H -1.255 -2.006 -2.021", "H 2.216 -2.115 -1.769", "H -1.170 0.995 2.520", "H -0.328 3.462 0.653", "H 2.325 1.381 0.482", "H -0.965 0.284 -1.364", "H -1.605 1.740 -0.987"], "saddle 2": ["O -2.668 1.862 0.238", "Si -1.645 0.646 0.607", "O -2.361 0.004 1.929", "O -1.838 -0.545 -0.670", "O -0.100 0.883 0.581", "Si 1.711 -0.228 -0.299", "O 1.935 -0.541 1.304", "O 2.991 -1.064 -0.966", "O 1.992 1.294 -0.862", "O 0.503 -1.105 -1.080", "H -2.442 2.445 -0.503", "H -1.888 -0.686 2.418", "H -2.547 -1.212 -0.703", "H 1.257 -0.099 1.840", "H 3.879 -0.810 -0.679", "H 1.304 1.905 -0.551", "H 0.797 -1.826 -1.659", "H -0.878 -0.921 -0.945"], "the products' complex": ["O -1.236 0.745 -1.654", "Si 0.129 -0.077 -2.000", "O 1.494 0.644 -1.479", "O 0.138 -0.172 -3.626", "O 0.114 -1.560 -1.264", "Si -0.087 0.146 1.881", "O -1.456 0.704 1.163", "O 0.254 -1.397 1.505", "O -0.274 0.298 3.489", "O 1.126 1.065 1.256", "H -1.470 0.815 -0.704", "H 1.549 0.844 -0.519", "H 0.882 -0.603 -4.073", "H -2.317 0.356 1.442", "H 0.274 -1.621 0.546", "H 0.396 -0.059 4.093", "H -0.628 -2.154 -1.457", "H 1.112 2.024 1.402"]}, "run_times": ["search by a learned potential (OrbMol-v2) plus a model of solvation, 2 runs (15 to 18 atoms): 152 to 1,155 s each on 16 vCPUs (AMD EPYC).", "convergence of saddles, with the descents to their ends, by B3LYP-D4 in C-PCM water, in PySCF, 5 runs (18 atoms): 288 to 698 s each on 8 vCPUs (AMD EPYC, Intel Xeon).", "relaxation of the lowest candidates by B3LYP-D4 in C-PCM water, in PySCF, 4 runs (15 to 18 atoms): 175 to 308 s each on 8 vCPUs (AMD EPYC, Intel Xeon).", "vibrations by B3LYP-D4 in C-PCM water, in PySCF, 6 runs (15 to 18 atoms): 172 to 342 s each on 16 vCPUs (AMD EPYC).", "def2-TZVPD single points in PySCF, in four functionals in SMD water, and in ωB97M-V also in C-PCM and a vacuum, 11 runs (3 to 18 atoms): 18 to 547 s each on 4 vCPUs (AMD EPYC, Intel Xeon).", "search by a learned potential (OrbMol-v2) plus a model of solvation, 2 runs (3 to 9 atoms): 10 to 208 s each on 4 vCPUs (AMD EPYC).", "relaxation of the lowest candidates by B3LYP-D4 in C-PCM water, in PySCF, 2 runs (3 to 9 atoms): 17 to 57 s each on 4 vCPUs (AMD EPYC).", "vibrations by B3LYP-D4 in C-PCM water, in PySCF, 2 runs (3 to 9 atoms): 7 to 62 s each on 4 vCPUs (AMD EPYC)."]}